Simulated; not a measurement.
{"formula": "Ca2Pd6As2P3", "space_group": "I4/mmm", "property": "Bader charges", "method": {"name": "r²SCAN, with Bader's analysis of the density", "program": "our DFT code", "known_error": "In our tests on over 100 crystals, our DFT code's and VASP's mean charges of an element differed by 0.01 e in the median, and by about 0.3 e at most, in perchlorates, where our DFT code's match a calculation with all the electrons."}, "notes": ["Sites are numbered by element in the order of the structure's list, and are given only where an element's atoms differ by 0.05 e or more.", "A Bader charge is not an oxidation state: in a salt it's usually smaller, and in an alloy it also counts how the atoms share the space.", "Our own script averages the atoms' charges, and gives any maximum of the density on a bond between two like atoms of a non-metal or metalloid to those atoms.", "Electrons between the atoms, as in an electride, count as an atom's unless the density has a maximum there."], "structure": {"cell": {"a": 4.157, "c": 25.778}, "sites": [["Ca", "4e", 0, 0, 0.1553], ["Pd", "4d", 0, 0.5, 0.25], ["Pd", "8g", 0, 0.5, 0.0534], ["As", "4e", 0, 0, 0.3904], ["P", "2a", 0, 0, 0], ["P", "4e", 0, 0, 0.301]], "relaxed_in": "r²SCAN", "starting_structure": "a calculated one, made by putting other elements into a structure from the Materials Project or the Crystallography Open Database and relaxing it with the learned potential PET-OMat"}, "values": {"mean_charges_e": {"Ca": 1.43, "Pd": -0.17, "As": -0.35, "P": -0.39}, "charges_of_unlike_sites_e": {"Pd1": -0.25, "Pd2": -0.13, "P1": -0.09, "P2": -0.54}, "mean_basin_volumes_Å3": {"Ca": 13.2, "Pd": 17.6, "As": 19.9, "P": 16.9}}, "ground_state": {"method": "r²SCAN", "program": "our DFT code", "energy_above_hull_meV_per_atom": 50, "magnetic_order": "none"}, "run_times": {"this_property": ["Our DFT code, r²SCAN single point with Bader charges (13 atoms, 400 k-points): 47 s on 4 vCPUs (AMD EPYC)."]}}